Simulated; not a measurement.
{"formula": "La2Ni4AuSn3", "space_group": "P-4m2", "property": "relaxed structure and formation energy", "method": {"name": "r²SCAN", "program": "dft", "known_error": "On alloys and other crystals with few anions or none in our tests, it missed measured formation enthalpies by 0.05 eV per atom and volumes by 1.5% on average. Its competing phases and elements may have used any of our builds. Put on one zero, their energies agreed within 0.13 meV per atom in nine of ten, but about one magnetic run in fifty ended in another state."}, "notes": ["A learned potential took the relaxation's first steps, and DFT finished it. No distortion of lower symmetry was looked for, except any that an order of spins or orbitals brings, so the crystal may be unstable against one.", "The values with spin–orbit coupling rest on a further run, with no atom moved. All the others leave it out.", "The hull is built from a list of measured and predicted phases of these elements, in the same method. Most of those were relaxed by a learned potential and then loosely by DFT, which in a few left the potential's cell as it was.", "In our tests the cohesive energies of 22 transition metals missed by 0.4 eV per atom on average, and a compound carries its elements' errors in proportion.", "The states at the Fermi level are averaged over about 0.1 eV.", "A label such as Ni1 counts that element's sites, in the structure's order.", "The formation energy is relative to double hcp La, ferromagnetic fcc Ni, fcc Au and grey Sn.", "Our list of phases has no other structure of this formula, so none was compared.", "r²SCAN puts grey tin, the reference for Sn, about 0.1 eV per atom too far below white tin, the metal (against the real difference in Mehl et al., arXiv:2010.07168). So a metal's formation energy can be about 0.1 eV too high for each Sn atom, as our fit to measured intermetallics also finds, with a wide scatter. That changes its energy above the hull only where elemental Sn is a competing phase."], "values": {"formation_energy_eV_per_atom": -0.519, "energy_above_hull_meV_per_atom": 57, "cohesive_energy_eV_per_atom": 4.49, "band_gap_eV": 0.0, "states_at_fermi_level_per_eV_per_atom": 0.72, "unenhanced_sommerfeld_coefficient_mJ_per_K2_per_mol_of_atoms": 1.7, "density_g_per_cm3": 8.86, "volume_Å3_per_atom": 19.96, "magnetic_order": "none", "formation_energy_with_spin_orbit_eV_per_atom": -0.523, "band_gap_with_spin_orbit_eV": 0.0, "states_at_fermi_level_with_spin_orbit_per_eV_per_atom": 0.73, "dimensions_of_bonding": 3, "is_polar": false, "nearest_neighbours_Å": {"Ni–Sn": 2.51, "Ni–Au": 2.57, "La–Ni": 3.34}, "neighbours": {"La": "8 Ni (4 at 3.34 and 4 at 3.39 Å), 2 Au at 3.38 Å and 6 Sn (2 at 3.38 and 4 at 3.39 Å) [1 more Sn at 3.72 Å]", "Ni1 and Ni2": "4 Sn at 2.55 Å, 4 Ni at 3.15 Å and 4 La at 3.34 Å", "Ni3": "3 Sn (1 at 2.51 and 2 at 2.57 Å), 2 Au at 2.57 Å and 4 La at 3.39 Å", "Au": "4 Ni at 2.57 Å, 4 Sn at 3.15 Å and 4 La at 3.38 Å [distorted cuboctahedron]", "Sn1": "4 Ni at 2.57 Å, 4 Au at 3.15 Å and 4 La at 3.38 Å [distorted cuboctahedron]", "Sn2": "5 Ni (1 at 2.51 and 4 at 2.55 Å) and 4 La at 3.39 Å [1 more La at 3.72 Å]"}, "lowest_mixture_of_other_formulas": [{"formula": "LaNi2Sn2", "space_group": "P2_1/m", "share_of_atoms": 0.5, "formation_energy_eV_per_atom": -0.578, "structure_is_from": "OQMD"}, {"formula": "LaAuSn", "space_group": "P6_3mc", "share_of_atoms": 0.3, "formation_energy_eV_per_atom": -0.956, "structure_is_from": "the Materials Project"}, {"formula": "Ni", "share_of_atoms": 0.2}], "energy_above_that_mixture_meV_per_atom": 57}, "structure": {"cell": {"a": 4.458, "c": 10.043}, "sites": [["La", "2g", 0, 0.5, 0.2471], ["Ni", "1a", 0, 0, 0], ["Ni", "1b", 0.5, 0.5, 0], ["Ni", "2g", 0, 0.5, 0.6277], ["Au", "1c", 0.5, 0.5, 0.5], ["Sn", "1d", 0, 0, 0.5], ["Sn", "2g", 0, 0.5, 0.8771]], "relaxed_in": "r²SCAN", "before_relaxation": {"source": "a calculated one from the Alexandria database", "space_group": "P-4m2", "cell": {"a": 4.49, "c": 10.104}, "sites": [["La", "2g", 0, 0.5, 0.2479], ["Ni", "1a", 0, 0, 0], ["Ni", "1b", 0.5, 0.5, 0], ["Ni", "2g", 0, 0.5, 0.6295], ["Au", "1c", 0.5, 0.5, 0.5], ["Sn", "1d", 0, 0, 0.5], ["Sn", "2g", 0, 0.5, 0.8775]]}}, "notes_on_the_results": {"notes": ["No lower state came from starting with parallel or opposed spins."]}, "run_times": {"relaxation_and_ground_state": ["The learned potential PET-OMat, first guess at the structure, which DFT may not use (10 atoms): 8 s on 4 vCPUs (Intel Xeon).", "r²SCAN single point, 9 runs (10 atoms): from 17 s (192 k-points, light settings) to 38 s (192 k-points, spin-polarised, light settings) on 4 vCPUs (AMD EPYC), summing to 3.9 min.", "r²SCAN single point, 3 runs (20 atoms, spin-polarised, light settings): from 20 s (98 k-points) to 67 s (128 k-points) on 16 vCPUs, summing to 2.3 min.", "r²SCAN relaxation (10 atoms, 196 k-points, 4 steps): 11 s on 16 vCPUs (AMD EPYC).", "r²SCAN single point with band energies (10 atoms, 256 k-points, bands at 115 k-points): 18 s on 16 vCPUs (AMD EPYC).", "r²SCAN single point with density of states (10 atoms, 147 k-points, 1,176-point k-mesh for the density of states): 17 s on 16 vCPUs (AMD EPYC).", "r²SCAN+SOC single point with density of states (10 atoms, 147 k-points, 1,176-point k-mesh for the density of states): 54 s on 16 vCPUs (AMD EPYC).", "Together these used 80 vCPU-minutes."]}}